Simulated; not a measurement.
{"formula": "Be2(BO3)(OH)·H2O", "space_group": "P1", "property": "electric field gradients and quadrupole couplings", "method": {"name": "r²SCAN+rVV10", "program": "dft", "known_error": "In our tests on 74 crystals, 83 quadrupole couplings of various elements lay typically 10% from the measured ones, and within 25% four times in five, though small ones can be far off."}, "notes": ["The gradients are for atoms at rest. Vzz is the tensor's principal value of largest size. A coupling is the size of eQVzz/h, for the isotope's tabulated quadrupole moment Q (Stone, IAEA, INDC(NDS)-0833, 2021). A site's number counts its element's sites in the structure's order.", "Our tests had no ²H. Where water or a CH₃, NH₃ or NH₄ group turns, a measured coupling is an average, and can be far smaller.", "The remaining notes are on the crystal's structure and ground state.", "The gap in r²SCAN+rVV10 is typically 20 to 30% too narrow, by our tests."], "caution": "Some of these results are doubtful; see the notes after them.", "values": {"sites": {"Be1": {"Vzz_1e21_V_per_m2": -0.029, "asymmetry": 0.93, "isotope": "9Be", "quadrupole_coupling_size_MHz": 0.037, "highest_NQR_line_MHz": 0.021}, "Be2": {"Vzz_1e21_V_per_m2": -0.27, "asymmetry": 0.09, "isotope": "9Be", "quadrupole_coupling_size_MHz": 0.347, "highest_NQR_line_MHz": 0.174}, "H1": {"Vzz_1e21_V_per_m2": 2.01, "asymmetry": 0.12, "isotope": "2H", "quadrupole_coupling_size_MHz": 0.139, "highest_NQR_line_MHz": 0.109}, "H2": {"Vzz_1e21_V_per_m2": 3.89, "asymmetry": 0.01, "isotope": "2H", "quadrupole_coupling_size_MHz": 0.269, "highest_NQR_line_MHz": 0.202}, "H3": {"Vzz_1e21_V_per_m2": 2.24, "asymmetry": 0.11, "isotope": "2H", "quadrupole_coupling_size_MHz": 0.155, "highest_NQR_line_MHz": 0.12}, "B": {"Vzz_1e21_V_per_m2": 2.6, "asymmetry": 0.01, "Vzz_axis": "along c", "isotope": "11B", "quadrupole_coupling_size_MHz": 2.56, "highest_NQR_line_MHz": 1.28}, "O1": {"Vzz_1e21_V_per_m2": 10.9, "asymmetry": 0.07, "isotope": "17O", "quadrupole_coupling_size_MHz": 6.73, "highest_NQR_line_MHz": 2.02}, "O2": {"Vzz_1e21_V_per_m2": 6.09, "asymmetry": 0.73, "isotope": "17O", "quadrupole_coupling_size_MHz": 3.77, "highest_NQR_line_MHz": 1.04}, "O3": {"Vzz_1e21_V_per_m2": 6.03, "asymmetry": 0.61, "isotope": "17O", "quadrupole_coupling_size_MHz": 3.73, "highest_NQR_line_MHz": 1.05}, "O4": {"Vzz_1e21_V_per_m2": 5.89, "asymmetry": 0.68, "isotope": "17O", "quadrupole_coupling_size_MHz": 3.65, "highest_NQR_line_MHz": 1.02}, "O5": {"Vzz_1e21_V_per_m2": -10.2, "asymmetry": 0.78, "isotope": "17O", "quadrupole_coupling_size_MHz": 6.32, "highest_NQR_line_MHz": 1.73}}}, "structure": {"cell": {"a": 4.413, "b": 4.427, "c": 5.241, "alpha": 91.36, "beta": 91.08, "gamma": 119.84}, "sites": [["Be", "1a", 0, 0, 0], ["Be", "1a", 0.3391, 0.678, 0.2064], ["H", "1a", 0.1253, 0.8639, 0.6099], ["H", "1a", 0.2359, 0.4684, 0.583], ["H", "1a", 0.7478, 0.8681, 0.6072], ["B", "1a", 0.6704, 0.3404, 0.0981], ["O", "1a", 0.3456, 0.6987, 0.5123], ["O", "1a", 0.3617, 0.0321, 0.1011], ["O", "1a", 0.6708, 0.6499, 0.101], ["O", "1a", 0.9797, 0.3398, 0.0917], ["O", "1a", 0.9941, 0.9798, 0.6845]], "relaxed_in": "r²SCAN+rVV10", "starting_structure": "a calculated one from the Open Quantum Materials Database"}, "ground_state": {"method": "r²SCAN+rVV10", "program": "dft", "energy_above_hull_meV_per_atom": 0, "magnetic_order": "none"}, "notes_on_the_results": {"notes": ["By Löwdin's projections, B's p orbital along the axis of Vzz holds 0.50 electrons, and the two across it 0.62 each on average. These counts move charge from anions to cations, so they compare only between sites with like neighbours, and to about 0.03 electron. In our tests an imbalance of under 0.2 electron followed the gradient poorly.", "Where the asymmetry is near 1, Vzz's sign and axis say little."]}, "run_times": {"this_property": ["r²SCAN+rVV10 single point with electric field gradients (11 atoms, 504 k-points): 8 s on 16 vCPUs (AMD EPYC).", "r²SCAN+rVV10 single point (11 atoms, 504 k-points): 11 s on 16 vCPUs (AMD EPYC).", "Together these used 5.1 vCPU-minutes."]}}